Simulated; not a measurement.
{"fragment": "Ru(CH2CHCHCH2)", "formula": "RuC4H6", "face": "Ru(10-15)", "about": "Part of a network of reactions for the thermal atomic layer deposition of Ru on itself. The slab was cut from the crystal at rev-vdW-DF2's lattice (a = 2.711, c = 4.276 Å), and is 7.2 Å thick, with its lowest 50% of atoms held. It has narrow (0001) terraces, between steps of both close-packed sorts. In rev-vdW-DF2's tests of this slab with Cl, CO and an adatom, a finer k-mesh than the energies' moved an energy of adsorption by up to 0.01 eV (0.6%), a wider cell (where the site was the same) by 0.01 eV (0.6%), and more held layers by 0.13 eV (7.0%), where the percentages are of those energies' mean size.", "method": "Plane-wave PAW DFT. rev-vdW-DF2 made the structures and vibrations, from starts that learned potentials proposed, and r²SCAN+rVV10, optB88-vdW and RPBE are single points on those structures. optB88-vdW is close kin to rev-vdW-DF2, so their agreement shows little, and RPBE has no dispersion, so it binds large fragments too weakly. A star marks what is adsorbed. Each fragment is alone in its cell on a clean face, where a film that grows is crowded and rough. Energies are electronic, with no zero-point energy unless they say so. The slab is Ru80, with its lowest 40 atoms held, in a cell of 1.35 nm² by 22.5 Å, with a dipole correction. Its k-mesh is 2×2 shifted for structures and 3×3 for energies, which are extrapolated from a Gaussian smearing of 0.2 eV. Each energy had a search for lower electronic states. rev-vdW-DF2's also tested for a magnet, and the other methods have spin only where it found one. Free molecules and solids were relaxed in rev-vdW-DF2 too, in cells and meshes of their own, and each method has one cutoff for them and the slab. Atoms count as bonded within 1.22 times the sum of their covalent radii plus 0.1 Å, and hollows of different stacking aren't told apart. Wavenumbers are with the slab held still, so by the reduced mass the stretch of a bond to one of its atoms is too low, by up to about half where that atom is much the lighter.", "search": "The learned potential PET-MAD relaxed 112 starts, which were made by docking it at random sites. It then tried 96 changes to the lowest. Another learned potential relaxed 144 more starts. DFT relaxed 6 of the proposed structures. Its state came from none of those searches' starts, but from a second search or a saddle's descent.", "known_errors": ["Against 9 binding energies of H, O and small molecules on Ru, Rh and Ir, derived from measurements, the mean absolute error was 0.33 eV (29% of the mean size) in rev-vdW-DF2, 0.49 (43%) in r²SCAN+rVV10, 0.33 (29%) in optB88-vdW and 0.29 (25%) in RPBE. In rev-vdW-DF2, all of them were too strong. RPBE's error is mostly that of NH₃ and two alkanes, which it binds too weakly or not at all. In rev-vdW-DF2, 7 differences between them of over 0.2 eV (0.61 on average) were 25% off, and 100% had the right sign. So rev-vdW-DF2 missed our pass mark (0.2 eV and 25%, with differences under 50% off and 85% right in sign). Trends between faces are barely tested. No measured case had a halogen, a precursor or a large ligand, or was on Mo or a compound.", "In all 26 whole reactions that were checked against tabulated enthalpies (of metal halides, carbonyls and RuO₄), all four methods put the way from the gaseous precursor to the film too far uphill, by a mean 1.6 to 1.9 eV a molecule (47% to 57% of the mean size). Their spread doesn't show this error, and how it's shared among the steps is unknown.", "A random 75 early fragments were searched again, about three times as hard and from another seed. In rev-vdW-DF2 that found a state over 0.1 eV lower (3% of a mean formation energy) in 6 of them, by at most 0.8 eV. The larger ones among them had had about 50 to 65 starts on PET-MAD, where later ones have 112."], "first_starts_that_became_something_else_on_PET-MAD": {"RuH(CH2CHCCH2)*": 3, "Ru(CH2CHCCH2)* + H*": 2, "Ru* + CH2CHCHCH2*": 2, "RuH(CH2CHCHCH)*": 1, "others": 2}, "formation_energy_eV": {"reaction": "Ru(solid) + 4 CH4(g) → Ru(CH2CHCHCH2)* + 5 H2(g)", "rev-vdW-DF2": 2.17, "r²SCAN+rVV10": 2.33, "optB88-vdW": 2.2, "RPBE": 3.61, "range": "1.44 eV, 56% of their mean size (0.16 eV without RPBE)", "signs": "agree"}, "in_rev-vdW-DF2": {"bonded": "Ru to 5 Ru; C to 2 Ru (×2); C to 1 Ru (×2)", "bonds_to_the_slab_Å": {"Ru1–Ru(s)": [2.46, 2.49, 2.57, 2.62, 2.65], "C2–Ru(s)": [2.26, 2.48], "C5–Ru(s)": [2.12], "C7–Ru(s)": [2.45, 2.48], "C9–Ru(s)": [2.19]}, "own_bonds_Å": {"C2–C5": 1.45, "C5–C7": 1.44, "Ru1–C9": 2.52, "C7–C9": 1.46}, "bader_charge_e": -0.41, "bader_charges_e": {"Ru1": 0.03, "C2": -0.22, "C5": -0.11, "C7": -0.11, "C9": -0.21}, "work_function_eV": {"clean": 4.87, "with_it": 4.39}, "d_band_centre_of_the_bonded_atoms_when_clean_eV": -1.41, "largest_move_of_a_slab_atom_Å": 0.1, "wavenumbers_cm-1": "76 103 110 121 145 188 272 299 328 413 468 495 667 686 807 857 877 893 956 1003 1112 1151 1196 1274 1365 1383 1424 2743 2893 3021 3045 3054 3059", "poses_and_their_eV_above_it_on_the_structures_mesh": [["Ru to 5 Ru; C to 2 Ru (×2); C to 1 Ru (×2)", 0.0], ["Ru to 5 Ru; C to 2 Ru; C to 1 Ru", 0.09], ["Ru to 5 Ru; C to 2 Ru; C to 1 Ru", 0.2], ["Ru to 5 Ru; C to 1 Ru (×2)", 0.22], ["Ru to 5 Ru; C to 1 Ru (×2); C to 2 Ru", 0.25], ["Ru to 5 Ru; C to 3 Ru; H to 1 Ru", 0.36]], "structure_Å": "Ru1 0.00 0.00 0.53; C2 1.42 5.38 1.82; H3 0.64 6.16 1.97; H4 2.35 5.58 2.36; C5 0.92 4.02 1.81; H6 -0.16 3.84 1.73; C7 1.79 2.89 1.97; H8 2.80 3.09 2.34; C9 1.36 1.50 2.02; H10 1.99 0.85 2.63; H11 0.27 1.37 2.26; Ru(s) -0.16 1.39 -1.50; Ru(s) 0.13 -1.47 -1.48; Ru(s) -2.26 -0.28 -0.67; Ru(s) 2.02 1.55 -0.07; Ru(s) 2.29 -1.17 -0.12; Ru(s) 1.53 6.96 -0.09; Ru(s) 1.82 4.25 -0.09"}, "run_times": ["a search for a fragment's poses with the learned potential PET-MAD (91 atoms): 850 s on 16 vCPUs (AMD EPYC).", "relaxations with a learned potential, and not DFT (91 atoms): 39 s on one shared H100.", "rev-vdW-DF2 relaxation of a slab, 7 runs (80 to 91 atoms): 45 to 712 s each on 16 vCPUs (AMD EPYC, Intel Xeon).", "rev-vdW-DF2 single point on a slab, with a search for lower electronic states, 4 runs (80 to 91 atoms): 29 to 464 s each on 16 vCPUs (AMD EPYC).", "r²SCAN+rVV10 single point on a slab, with a search for lower electronic states, 2 runs (80 to 91 atoms): 156 to 224 s each on 16 vCPUs (AMD EPYC).", "optB88-vdW single point on a slab, with a search for lower electronic states, 2 runs (80 to 91 atoms): 54 to 150 s each on 16 vCPUs (AMD EPYC, Intel Xeon).", "RPBE single point on a slab, with a search for lower electronic states, 2 runs (80 to 91 atoms): 37 to 54 s each on 16 vCPUs (AMD EPYC).", "rev-vdW-DF2 force constants of an adsorbate by finite differences in the DFT code, 2 runs (91 atoms): 717 to 738 s each on 16 vCPUs (AMD EPYC)."]}